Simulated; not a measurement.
{"formula": "Sb2Se2BrCl", "space_group": "P3m1", "property": "refractive index and optical absorption", "method": {"name": "r²SCAN+rVV10 by independent particles, moved to HSE06's gap, without excitons, local fields, phonons or spin–orbit coupling", "program": "dft", "known_error": "In our tests on 54 crystals with direct gaps over 1.2 eV, it missed the refractive index measured below the gap by 3% on average, while Abbe numbers were about a quarter too high, and absorption near the edge was often only half the measured."}, "notes": ["Local fields would lower the index and the absorption most for light polarised perpendicular to its layers. In our tests on four layered semiconductors, that index less the one within the layers was 0.2 to 0.6 too high, so a large birefringence may be half the real one, and a small one many times too small or of the wrong sign. If p, d or f levels of Sb form a band edge, spin–orbit coupling mixes them, which can brighten a weak or forbidden transition, though not one that parity forbids, and can shrink the spread between polarisations.", "The onsets share the error of HSE06's gap. In our tests on 150 semiconductors to which it gave 1 to 4 eV, HSE06 missed the measured gap by 0.3 eV on average, and was up to about 1 eV too narrow in ionic ones.", "The remaining notes are on the crystal's structure and ground state.", "With spin–orbit coupling a gap in r²SCAN+rVV10 is usually too narrow, so it needn't be nearer the real one than the gap without."], "caution": "Some of these results are doubtful; see the notes after them.", "values": {"refractive_index_at_long_wavelengths": 3.07, "electronic_permittivity": 9.44, "refractive_index_at_589_nm": 3.7, "refractive_index_at_589_nm_by_polarisation": {"across c": 3.9, "along c": 3.26}, "birefringence_at_long_wavelengths": 0.263, "birefringence_at_589_nm": 0.638, "abbe_number": null, "onset_of_direct_absorption_at_1_per_μm_eV": 1.47, "onset_above_band_gap_eV": 0.16, "onset_of_direct_absorption_at_10_per_μm_eV": 2.39, "direct_absorption_at_589_nm_per_μm": 5.1, "efficiency_of_an_ideal_solar_cell_0.5_μm_thick_by_direct_absorption_percent": 27.2}, "structure": {"cell": {"a": 3.997, "c": 12.545}, "sites": [["Sb", "1a", 0, 0, 0], ["Sb", "1b", "1/3", "2/3", 0.4866], ["Se", "1a", 0, 0, 0.3645], ["Se", "1b", "1/3", "2/3", 0.8774], ["Br", "1c", "2/3", "1/3", 0.6409], ["Cl", "1c", "2/3", "1/3", 0.1377]], "relaxed_in": "r²SCAN+rVV10", "starting_structure": "a calculated one from the Open Quantum Materials Database"}, "ground_state": {"method": "r²SCAN+rVV10", "program": "dft", "energy_above_hull_meV_per_atom": 45, "magnetic_order": "none"}, "notes_on_the_results": {"notes": ["Every transition is moved up by 0.29 eV, which makes the least direct gap 1.33 eV, as in HSE06. That is also its band gap, to within 0.02 eV.", "The transition across r²SCAN+rVV10's least direct gap, at Γ, is weak: its Kane energy 2|p|²/m is 0.54 eV, as a mean over polarisations (0.00 across c and 1.6 along c). The first transition at that point whose mean Kane energy is 1 eV or more lies 1.19 eV higher.", "Some polarisation reaches 1 per μm at 1.35 eV, and at 1.67 eV all of them do, a spread of 0.32 eV. By axis, it is first reached at 1.67 eV across c and 1.35 eV along c.", "Up to 8 eV, the mean ε₂, smoothed by 0.1 eV, has a peak of 19 at 4.4 eV.", "Light of 589 nm lies above the direct gap, so the index there is the real part of a complex one, which we haven't tested and which can change fast with the wavelength. The mean index rises by 0.3912 from 656 to 486 nm, for an Abbe number of 6.9, which doesn't count, since the crystal absorbs at or near those wavelengths.", "Sunlight (AM1.5G) offers 35.6 mA/cm² above the band gap of 1.31 eV, of which a film 500 nm thick on a mirror, with no reflection at its front, absorbs 29.3. With only the radiative loss of a perfect absorber with that gap, a film's efficiency would be 27.2%.", "Spin–orbit coupling, which is left out, narrows the least direct gap by 0.14 eV, and may move the onsets by as much.", "The remaining notes are on the crystal's structure and ground state.", "At its size, the gap in r²SCAN+rVV10 is typically 20 to 40% too narrow, by our tests, and can be under half the real one."]}, "run_times": {"this_property": ["HSE06 single point with band energies (6 atoms, 144 k-points, bands at 2 k-points): 48 s on 16 vCPUs (Intel Xeon).", "r²SCAN+rVV10 single point with independent-particle optics (6 atoms, 144 k-points, 70 bands, k·p interpolation between the k-points): 16 s on 4 vCPUs (AMD EPYC).", "r²SCAN+rVV10 single point with independent-particle optics (6 atoms, 144 k-points, 1 k-point for the optics, 11 empty bands): 16 s on 4 vCPUs (AMD EPYC).", "Together these used 15 vCPU-minutes."]}}